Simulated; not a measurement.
{"formula": "Dy3GaS6", "space_group": "Cmc2_1", "property": "band gap under pressure", "method": {"name": "r²SCAN, from cells of slightly less and more volume with the shape and atoms relaxed, at 0 K", "program": "our DFT code", "known_error": "In our tests of r²SCAN on nine mostly stiff crystals without moments, the gap's dE/d ln V was on average 1.0 eV from the measured one and its dE/dP 7 meV per GPa, though a soft crystal's error per GPa can be many times that; none of those tests used our PAW files with 4f in the core."}, "notes": ["With 4f held in the core, the band edges are those of the other electrons, and the real crystal may have a 4f level between them.", "The remaining notes are on the crystal's structure and ground state.", "Dy is calculated as trivalent, with its 4f electrons held in the core, so their moment and levels are left out. Its PAW file is pslibrary's, regenerated with an added f projector that was set by agreement with VASP.", "The gap in r²SCAN is usually too narrow, but the 4f levels that are left out, above all Pr's and Tb's, can really lie inside a wide gap, and make the real one narrower still."], "structure": {"cell": {"a": 10.668, "b": 13.246, "c": 6.44}, "sites": [["Dy", "4a", 0, 0.0981, 0], ["Dy", "8b", 0.1847, 0.4005, 0.0896], ["Ga", "4a", 0, 0.2992, 0.626], ["S", "4a", 0, 0.2825, 0.2764], ["S", "4a", 0, 0.4593, 0.7704], ["S", "8b", 0.1626, 0.0303, 0.2937], ["S", "8b", 0.1653, 0.2331, 0.8041]], "relaxed_in": "r²SCAN", "starting_structure": "a calculated one from the Materials Project"}, "values": {"gap_slope_with_pressure_meV_per_GPa": -34.8, "gap_slope_with_log_volume_eV": 2.47, "least_direct_gap_slope_with_log_volume_eV": 2.43, "hydrostatic_bulk_modulus_GPa": 71.0}, "ground_state": {"method": "r²SCAN", "program": "our DFT code", "energy_above_hull_meV_per_atom": 0, "band_gap_eV": 2.46, "magnetic_order_without_4f_moments": "none"}, "notes_on_the_results": {"notes": ["With 2% less and more volume (steps of 0.02 in ln V), and the shape and atoms relaxed, the pressure changes by +1.48 and −1.36 GPa, which is a bulk modulus of 71.0 GPa. Each 1% of volume changes a by 0.29%, b by 0.41% and c by 0.30%.", "The r²SCAN gap changes by −51 meV when squeezed and by +48 meV when stretched, so dE/d ln V is 2.47 eV and dE/dP is −34.8 meV per GPa.", "The least direct gap changes by −50 meV when squeezed and by +47 meV when stretched, so its dE/d ln V is 2.43 eV and its dE/dP is −34.3 meV per GPa."]}, "run_times": {"this_property": ["Our DFT code, r²SCAN relaxation in a fixed cell, 6 runs (20 atoms, 90 k-points): from 28 s (3 steps) to 60 s (5 steps) on 16 vCPUs (AMD EPYC), summing to 4.2 min.", "Our DFT code, r²SCAN single point with band energies, 3 runs (20 atoms, 24 k-points, bands at 25 k-points): 12 to 15 s each on 16 vCPUs (AMD EPYC), summing to 39 s.", "Together these used 77 vCPU-minutes."]}}